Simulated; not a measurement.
{"formula": "Zr2NiP", "space_group": "P2_1/m", "property": "optical response and colour of a metal", "method": {"name": "r²SCAN", "program": "dft", "known_error": "In our tests on 21 metals, its reflectance near 633 nm missed the measured one by 4 percentage points in the median, but by 19 to 28 in copper, TiN and AuAl₂, and in an earlier test by 38 in VN."}, "notes": ["The spectrum is that of independent particles, without local fields or spin–orbit coupling. The free electrons' damping isn't calculated, but taken as 0.1 eV. The transitions between bands are smeared by 0.1 eV, and their lifetimes, which would smooth peaks and dips, are left out.", "A reflectance is a flat surface's at normal incidence, and the colour is that of its mirror reflection in daylight. They and ε are means over polarisations. The film is free-standing and has that mean ε, and the sunlight is AM1.5G. The sphere is far smaller than the wavelength, and a value for a range is a mean over photon energy.", "The lowest plasmon is taken as the first energy at which ε₁ rises through zero with an ε₂ under 2, or under 5 if that zero is sharp. The strongest peak of energy loss can lie far higher. Over 8 eV ε₁ often grazes zero, so the plasmon can be many eV wide, and another zero could have counted. Its energy hasn't been tested against measurement."], "structure": {"cell": {"a": 5.245, "b": 3.631, "c": 7.468, "beta": 110.12}, "sites": [["Zr", "2e", 0.2153, 0.25, 0.4245], ["Zr", "2e", 0.7203, 0.25, 0.9308], ["Ni", "2e", 0.1487, 0.25, 0.7912], ["P", "2e", 0.6434, 0.25, 0.2889]], "relaxed_in": "r²SCAN", "starting_structure": "a calculated one from the Materials Project"}, "values": {"unscreened_plasma_energy_of_free_electrons_eV": 3.1, "least_unscreened_plasma_energy_over_polarisations_eV": 2.02, "polarisation_of_plasmon_and_onset": "in the direction in which the crystal conducts best", "lowest_plasmon_eV": 18.09, "interband_onset_eV": null, "reflectance_percent": {"450 nm": 45, "550 nm": 42, "633 nm": 46, "650 nm": 47}, "permittivity_at_633_nm": {"ε1": 3.4, "ε2": 16}, "interband_ε2": {"0.5 eV": 66, "0.75 eV": 45, "1 eV": 28, "1.25 eV": 20, "1.5 eV": 18, "2 eV": 15, "3 eV": 14, "5 eV": 12}, "colour_CIELAB": {"L*": 71, "a*": 4, "b*": -2, "C*": 5}, "sunlight_absorbed_by_an_opaque_piece_percent": 49, "daylight_through_a_10_nm_film_percent": 32, "width_of_hyperbolic_range_eV": 0.0, "absorption_of_a_small_sphere_in_water_um2_per_um3": {"400 to 700 nm": 14, "700 to 1350 nm": 6.6}, "mean_interband_ε2_from_800_to_2500_nm": 33}, "ground_state": {"method": "r²SCAN", "program": "dft", "energy_above_hull_meV_per_atom": 0, "magnetic_order": "none"}, "notes_on_the_results": {"notes": ["The free electrons' plasma energy is 3.10 eV (4.2 along b, 2.7 perpendicular to the bc plane and 2.0 along c). The plasmon is given for light polarised in the direction in which the crystal conducts best. That polarisation's ε₁ first rises through zero at 1.70 eV, but with an ε₂ of 16 that is too damped to count as a plasmon. The lowest zero that is sharp, or has little loss, is the plasmon at 18.09 eV.", "For light polarised in the direction in which the crystal conducts best, the ε₂ of the transitions between bands is already over 1 at 0.3 eV, the lowest energy that is looked at, so no onset is given. A clear window, in which it stays under 1 just above the plasmon, is looked for only where the plasmon lies under 5 eV.", "At 633 nm, depending on the polarisation, the reflectance runs from 43 to 49%, a contrast of 6 points.", "The absorption of a small sphere of it in water has no strong, clear peak between 0.5 and 5 eV, but rises to 38 μm² per μm³ by 5 eV. The sphere's plasmon needs ε₁ near −3.5 and a small ε₂.", "From 5.23 eV to 5.96 eV, ε₁ is negative for one polarisation and positive for another, and that is the widest of several such stretches. But to count as hyperbolic it has to be larger in size than ε₂ in both, and no such range is 0.05 eV wide. Within that stretch it comes nearest at 5.64 eV, where ε is −2.6 + 9.7i at 33° from c and 0.79 + 8.9i at 13° from a."]}, "run_times": {"this_property": ["r²SCAN single point with independent-particle optics (8 atoms, 420 k-points, 71 empty bands): 26 min on 4 vCPUs (AMD EPYC)."]}}